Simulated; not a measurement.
{"material": "amorphous SiO₂/largely crystalline HfO₂ with an oxide layer of 75% P and 25% In", "family": "dipole layers between amorphous silica and largely crystalline hafnia", "design": {"dopant": "P", "codopant": "In", "share": 25}, "added_cations_1e14_per_cm2": {"In": 1.81, "P": 5.44}, "method": "Learned potentials made this structure. NEP89 quenched the two films, and PET-MAD relaxed them, and then, with every mass set to 25 u, melted the middle of the stack at 5000 K, held it at 3200 K for 4.5 ps, cooled it to 1400 K in 9 ps and then to 100 K, and relaxed it. r²SCAN at 500 eV (PAW, Γ point, dipole correction) then relaxed it for up to 12 steps, towards 0.12 eV/Å. Atoms tagged 0 stayed where the potentials put them, and those tagged 2 moved as one body. The undoped stacks' and crystalline oxides' values were calculated beforehand in the DFT code, with the same PAW files. A threshold shift is the vacuum step of a blank, which is the same stack with a layer of HfO₂, less this stack's. In trials with P alone, no chain of bonds joined the silica to the hafnia in 3 of 16 cells. The shift of such a cell is that of two separate faces with the oxide between them, and not of a bonded gate stack.", "check_against_measurements": "This method missed its check: for six elements, differences between mean shifts were 0.32 V off, where 0.25 was allowed and predicting no change gives 0.44. That supports a large change's direction, and not its size. The other quantities are unchecked. No measured shift was compared for In. No measured shift was compared for P.", "limits": "There is no silicon channel, gate metal or fixed charge, and the layer was put at the interface by hand. The potentials have no explicit long-range electrostatics. PET-MAD's energies favour large dipoles more than r²SCAN's do, so it probably exaggerates differences between layers. The slab's free faces can set its gap. The melt's height is fixed by an assumed volume for each oxide, which the added thickness mostly repeats.", "note": "This is one small glass. Its step scatters from glass to glass by 0.6 to 1.2 V, depending on the layer, so only the mean of many is a prediction. A state's shares are as the DFT code divides it among the atoms, and another division would give other shares.", "zero_of_the_shifts": "The blank only adds HfO₂ to HfO₂, which should shift nothing, yet its vacuum step lies 0.26 ± 0.05 V from that of the stack with no layer, for an unknown cause. So the zero of these shifts is unsure by about that much, and those from the blank were mostly more negative than the measured ones.", "threshold_shift_of_all_cells_V": {"mean": -0.354, "standard_error": 0.098, "cells": 124, "mean_from_the_stack_with_no_layer": -0.081}, "r2SCAN": {"vacuum_step_hafnia_less_silica_eV": -3.148, "slab_gap_eV": 2.554, "highest_filled_state_shares": {"O": 0.95, "Si": 0.04, "Hf": 0.0, "P": 0.0, "In": 0.01}, "lowest_empty_state_shares": {"O": 0.39, "Si": 0.0, "Hf": 0.59, "P": 0.03, "In": 0.0}, "threshold_shift_V": 2.045, "largest_force_left_eV_per_angstrom": 1.571, "dopants": {"In": {"effective_coordination_number": 4.25, "oxygen_bond_angstrom": 2.076, "share_of_its_oxygens_on_Si": 0.22, "share_of_its_oxygens_on_Hf": 0.22}, "P": {"effective_coordination_number": 3.79, "oxygen_bond_angstrom": 1.535, "share_of_its_oxygens_on_Si": 0.18, "share_of_its_oxygens_on_Hf": 0.55}}, "Si_O_Si_bridges": 43, "oxygens_on_one_Si": 10, "O_O_bonds": 0}, "structure_from_the_learned_potentials": {"cell_angstrom": [10.5, 10.5, 30.0], "elements": "O Si O Si O O Si Si O Si O Si O O O O Si O O O O Si Si O O O Si O O O O O Si O O O O Si O O O O Si O O Si Si Si O O O Si O O Si O O O O O O Si Si O O O O O Si Si Si Si O O O O O Hf O Hf O Hf O O O O Hf O O O Hf O O O Hf Hf O O O O O Hf O O O Hf O O O O O Hf Hf Hf Hf Hf Hf O O Hf O O O O Hf Hf O Hf O O Hf O Hf O O O O Hf Hf Hf O O O O O P O O O O P P In P P O O O O O O O O In O O O P O O", "tags": "11000111100000111010100001100110101010001001010000001100100111111111110012121112111122121221121111122122122212211212212221221212222211112212121111111111111111111111111111", "positions_angstrom": [[0.98, 2.21, 16.525], [7.167, 3.768, 10.843], [5.775, 4.204, 5.546], [0.482, 7.724, 6.189], [7.397, 4.171, 7.556], [3.025, 3.655, 9.906], [5.504, 0.358, 10.516], [3.8, 7.658, 11.916], [10.033, 3.786, 14.952], [7.151, 4.893, 6.109], [1.87, 5.605, 8.425], [2.647, 4.184, 8.435], [4.549, 8.046, 6.447], [10.038, 4.964, 7.421], [6.947, 2.723, 9.637], [7.122, 3.979, 14.668], [6.124, 6.655, 9.917], [0.224, 9.252, 5.645], [7.405, 7.715, 9.835], [6.677, 8.81, 7.56], [4.801, 1.844, 10.593], [1.114, 0.074, 6.098], [10.056, 5.0, 5.79], [2.691, 8.866, 8.35], [0.391, 0.531, 7.466], [0.022, 4.903, 12.491], [3.496, 2.673, 11.108], [0.072, 7.45, 7.765], [1.223, 1.496, 5.316], [10.376, 5.686, 9.976], [0.098, 0.671, 12.049], [8.544, 4.627, 5.285], [2.762, 9.511, 9.828], [0.797, 4.043, 5.309], [2.342, 1.692, 11.66], [3.434, 2.932, 5.6], [6.797, 10.378, 9.632], [5.918, 7.465, 7.078], [4.088, 4.281, 7.7], [10.306, 6.548, 5.307], [4.436, 4.756, 14.611], [8.363, 1.619, 7.651], [0.286, 5.98, 8.445], [0.608, 3.086, 10.641], [2.669, 10.062, 6.151], [6.857, 2.607, 13.806], [9.507, 0.617, 8.273], [7.537, 9.067, 8.906], [5.611, 6.534, 8.37], [2.092, 7.518, 6.137], [8.942, 9.605, 8.378], [4.738, 3.371, 6.503], [6.791, 3.075, 12.278], [9.915, 1.193, 9.712], [7.131, 2.637, 8.04], [1.788, 3.089, 7.563], [8.708, 4.04, 10.942], [5.706, 2.26, 7.274], [6.842, 6.506, 6.141], [4.994, 7.273, 10.89], [4.307, 9.94, 9.972], [0.762, 1.366, 10.718], [3.357, 4.824, 13.328], [6.433, 5.188, 10.541], [3.901, 3.704, 12.327], [2.594, 8.401, 11.065], [5.933, 0.052, 12.038], [1.678, 0.174, 9.899], [0.386, 4.791, 14.042], [10.25, 4.384, 10.977], [1.808, 2.898, 5.925], [3.081, 8.616, 6.785], [0.142, 9.246, 18.816], [2.037, 9.055, 24.711], [9.425, 10.412, 20.912], [5.537, 9.053, 24.707], [5.312, 7.798, 21.044], [0.392, 8.768, 20.811], [2.211, 8.182, 21.174], [3.788, 2.655, 24.273], [2.192, 1.842, 19.254], [3.614, 0.641, 20.16], [5.986, 5.005, 20.987], [0.471, 5.228, 18.337], [3.79, 4.125, 22.882], [7.289, 4.124, 22.891], [0.351, 5.095, 20.277], [2.046, 6.612, 24.655], [10.261, 7.056, 20.004], [0.287, 4.128, 22.894], [7.287, 2.651, 24.278], [8.565, 0.462, 16.317], [4.844, 7.298, 18.661], [9.037, 6.611, 24.662], [3.562, 6.981, 20.52], [0.289, 1.403, 20.135], [5.493, 10.408, 21.058], [4.16, 9.728, 18.866], [3.869, 1.431, 16.661], [2.041, 3.804, 24.703], [7.291, 1.399, 22.691], [5.348, 10.173, 13.822], [3.796, 6.653, 22.697], [0.28, 1.402, 22.696], [9.681, 1.39, 18.439], [5.54, 5.242, 23.179], [0.285, 9.373, 22.897], [7.29, 6.651, 22.7], [3.404, 4.628, 16.977], [3.786, 9.373, 22.89], [9.035, 3.802, 24.711], [0.468, 7.213, 18.03], [9.62, 2.418, 16.395], [3.789, 7.904, 24.284], [8.819, 9.984, 18.192], [0.287, 7.907, 24.29], [9.037, 5.243, 23.187], [2.324, 7.384, 18.733], [5.539, 1.359, 24.643], [7.288, 7.903, 24.287], [3.786, 1.398, 22.691], [7.081, 0.272, 18.914], [7.29, 9.371, 22.893], [5.539, 6.609, 24.656], [3.582, 8.119, 17.315], [0.286, 2.655, 24.281], [4.936, 2.106, 19.825], [5.538, 10.487, 23.174], [0.289, 6.654, 22.705], [9.035, 9.054, 24.715], [2.036, 10.49, 23.18], [5.535, 3.801, 24.704], [5.969, 8.761, 19.517], [1.761, 0.111, 21.008], [8.04, 3.582, 16.983], [1.314, 8.528, 14.235], [2.036, 1.363, 24.648], [9.036, 10.491, 23.181], [6.633, 1.412, 20.381], [2.04, 5.244, 23.181], [2.207, 5.352, 20.959], [9.034, 1.36, 24.654], [10.408, 3.216, 20.464], [7.796, 8.38, 18.731], [2.368, 9.836, 16.752], [0.735, 7.609, 15.266], [5.671, 1.655, 14.258], [10.163, 8.107, 16.283], [4.483, 6.721, 16.094], [1.838, 7.149, 16.292], [4.493, 5.212, 16.086], [7.359, 4.434, 21.09], [2.598, 2.826, 17.489], [3.432, 0.136, 16.005], [8.478, 0.2, 14.744], [5.829, 4.624, 16.669], [7.922, 5.974, 16.064], [0.169, 6.336, 14.611], [1.981, 4.466, 14.104], [4.313, 8.634, 13.094], [8.265, 1.707, 14.267], [7.3, 9.813, 14.428], [3.104, 0.362, 14.485], [1.298, 10.455, 13.404], [3.276, 6.278, 12.641], [8.657, 5.231, 21.064], [4.647, 9.633, 15.944], [7.352, 4.634, 16.081], [7.637, 3.166, 20.364], [9.836, 10.24, 14.376]]}, "structure_after_r2SCAN": {"cell_angstrom": [10.5, 10.5, 30.0], "elements": "O Si O Si O O Si Si O Si O Si O O O O Si O O O O Si Si O O O Si O O O O O Si O O O O Si O O O O Si O O Si Si Si O O O Si O O Si O O O O O O Si Si O O O O O Si Si Si Si O O O O O Hf O Hf O Hf O O O O Hf O O O Hf O O O Hf Hf O O O O O Hf O O O Hf O O O O O Hf Hf Hf Hf Hf Hf O O Hf O O O O Hf Hf O Hf O O Hf O Hf O O O O Hf Hf Hf O O O O O P O O O O P P In P P O O O O O O O O In O O O P O O", "tags": "11000111100000111010100001100110101010001001010000001100100111111111110012121112111122121221121111122122122212211212212221221212222211112212121111111111111111111111111111", "positions_angstrom": [[1.164, 2.453, 16.044], [7.254, 3.806, 10.852], [5.775, 4.204, 5.546], [0.482, 7.724, 6.189], [7.397, 4.171, 7.556], [3.007, 3.706, 9.932], [5.516, 0.452, 10.431], [3.904, 7.766, 11.924], [10.079, 4.22, 14.79], [7.151, 4.893, 6.109], [1.87, 5.605, 8.425], [2.647, 4.184, 8.435], [4.549, 8.046, 6.447], [10.038, 4.964, 7.421], [7.062, 2.753, 9.65], [7.115, 4.196, 14.513], [6.165, 6.671, 9.899], [0.224, 9.252, 5.645], [7.434, 7.731, 9.835], [6.677, 8.81, 7.56], [4.8, 1.933, 10.544], [1.114, 0.074, 6.098], [10.056, 5.0, 5.79], [2.691, 8.866, 8.35], [0.391, 0.531, 7.466], [0.43, 4.914, 12.315], [3.524, 2.756, 11.134], [0.072, 7.45, 7.765], [1.223, 1.496, 5.316], [10.291, 5.661, 9.935], [0.052, 0.853, 12.089], [8.544, 4.627, 5.285], [2.783, 9.573, 9.804], [0.797, 4.043, 5.309], [2.387, 1.793, 11.778], [3.434, 2.932, 5.6], [6.808, 10.407, 9.595], [5.918, 7.465, 7.078], [4.088, 4.281, 7.7], [10.306, 6.548, 5.307], [4.588, 4.996, 14.546], [8.363, 1.619, 7.651], [0.286, 5.98, 8.445], [0.605, 3.058, 10.447], [2.669, 10.062, 6.151], [6.905, 2.765, 13.757], [9.507, 0.617, 8.273], [7.537, 9.067, 8.906], [5.611, 6.534, 8.37], [2.092, 7.518, 6.137], [8.942, 9.605, 8.378], [4.738, 3.371, 6.503], [6.7, 3.124, 12.225], [9.824, 1.132, 9.739], [7.131, 2.637, 8.04], [1.788, 3.089, 7.563], [8.787, 4.018, 11.22], [5.706, 2.26, 7.274], [6.842, 6.506, 6.141], [5.054, 7.291, 10.89], [4.32, 10.049, 9.876], [0.658, 1.375, 10.669], [3.462, 4.972, 13.317], [6.567, 5.228, 10.508], [3.949, 3.822, 12.329], [2.713, 8.517, 11.084], [5.955, 0.177, 11.961], [1.695, 0.248, 9.947], [0.583, 5.061, 13.889], [10.316, 4.365, 10.925], [1.808, 2.898, 5.925], [3.081, 8.616, 6.785], [0.113, 9.899, 18.55], [1.916, 10.04, 24.486], [9.368, 11.247, 20.486], [5.416, 10.038, 24.482], [5.159, 8.79, 20.882], [0.305, 9.53, 20.577], [2.132, 9.078, 20.85], [3.667, 3.641, 24.048], [2.103, 2.698, 18.975], [3.506, 1.543, 19.994], [5.857, 6.01, 20.772], [0.51, 5.971, 18.102], [3.669, 5.11, 22.658], [7.169, 5.109, 22.667], [0.296, 5.878, 20.008], [1.925, 7.597, 24.431], [10.249, 7.807, 19.744], [0.166, 5.113, 22.67], [7.166, 3.636, 24.053], [8.354, 0.772, 16.314], [4.872, 8.138, 18.488], [8.916, 7.596, 24.438], [3.502, 7.855, 20.265], [0.276, 2.29, 19.856], [5.405, 11.423, 20.88], [4.046, 10.636, 18.803], [3.985, 1.885, 16.465], [1.92, 4.789, 24.478], [7.171, 2.384, 22.467], [5.631, 10.227, 13.758], [3.675, 7.638, 22.472], [0.159, 2.387, 22.472], [9.822, 2.117, 18.092], [5.419, 6.228, 22.955], [0.164, 10.359, 22.673], [7.17, 7.637, 22.476], [3.572, 5.113, 16.912], [3.665, 10.358, 22.666], [8.915, 4.788, 24.486], [0.521, 7.938, 17.741], [9.774, 2.673, 16.018], [3.668, 8.89, 24.059], [8.742, 10.772, 18.298], [0.166, 8.892, 24.066], [8.917, 6.229, 22.962], [2.383, 8.045, 18.445], [5.418, 2.345, 24.418], [7.167, 8.889, 24.062], [3.666, 2.384, 22.467], [6.969, 1.172, 18.75], [7.169, 10.356, 22.668], [5.418, 7.594, 24.432], [3.678, 8.492, 16.935], [0.165, 3.641, 24.056], [4.778, 3.054, 19.538], [5.418, 11.472, 22.949], [0.169, 7.639, 22.481], [8.915, 10.04, 24.49], [1.915, 11.476, 22.955], [5.414, 4.786, 24.479], [5.831, 9.712, 19.346], [1.66, 1.021, 20.826], [8.22, 3.885, 16.744], [1.358, 8.946, 13.917], [1.915, 2.349, 24.423], [8.915, 11.476, 22.956], [6.466, 2.417, 20.095], [1.92, 6.229, 22.956], [2.102, 6.244, 20.779], [8.913, 2.346, 24.429], [10.202, 4.039, 20.248], [7.687, 9.199, 18.748], [2.535, 10.233, 16.487], [0.863, 7.959, 14.921], [5.86, 1.698, 14.286], [10.232, 8.395, 15.886], [4.731, 7.072, 15.914], [1.959, 7.582, 15.993], [4.69, 5.56, 15.978], [7.231, 5.434, 20.85], [2.62, 3.319, 17.057], [3.654, 0.552, 15.842], [8.667, 0.536, 14.774], [5.998, 4.952, 16.58], [8.007, 6.26, 15.73], [0.426, 6.672, 14.208], [2.133, 4.638, 14.194], [4.525, 8.682, 13.118], [8.382, 2.014, 14.196], [7.724, 10.004, 14.179], [3.428, 0.63, 14.3], [1.529, 10.986, 13.359], [3.307, 6.414, 12.639], [8.542, 6.194, 20.838], [4.883, 10.039, 15.939], [7.488, 4.909, 15.868], [7.462, 4.17, 20.11], [10.209, 11.049, 14.782]]}, "run_times": ["melt and quench of 2 cells with the learned potential PET-MAD, 64 runs (170 atoms): 2,141 to 4,055 s each on 4 vCPUs (AMD EPYC, Intel Xeon).", "r²SCAN relaxation, 128 runs (170 atoms): 120 to 1,456 s each on 16 vCPUs (AMD EPYC, Intel Xeon).", "HSE06 single point, 4 runs (170 atoms): 403 to 1,291 s each on 16 vCPUs (AMD EPYC, Intel Xeon)."]}